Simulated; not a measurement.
{"formula": "Bi2Te3", "space_group": "R-3m", "property": "Seebeck coefficient against doping and temperature", "of": {"carriers": "electrons"}, "method": {"name": "Boltzmann equation at a constant relaxation time, on HSE06's bands with spin–orbit coupling, as our own script fitted them to its levels and r²SCAN's", "program": "The DFT code and BoltzTraP2 26.3.1", "known_error": "In our tests on five undoped semimetals at 300 K, it had the wrong sign in two, and missed the measured coefficients by 8 to 79 μV/K, while it gave another, Fe₂VAl, a false gap of about 1 eV. In our tests on 16 doped crystals with gaps under 1 eV in r²SCAN, it missed 66 measured coefficients by 20 μV/K in the median, and nine in ten by under 70. Our checks add no k-points between the lines that a note describes, so a value can occasionally be off by several times what they show, above all where many bands cross near an edge, as in a supercell."}, "notes": ["Each mass is that of one parabolic band with as many electrons and the same conductivity or Seebeck coefficient. Those are of the electrons alone, and count the undoped crystal's own among them.", "The values without an axis are for grains of all orientations side by side.", "While one sign of carrier conducts, the coefficient depends on how the relaxation time changes with energy, and not on its length. The second set of values has scattering in proportion to the density of states, which in doped crystals missed measurements by more, nearly always falling short, and sometimes had the wrong sign.", "Doping only moves the Fermi level in the static crystal's bands, which is crude at 10²¹ per cm³. Phonon drag and polarons are left out, and whether the crystal can be so doped or so heated isn't calculated.", "The remaining notes are on the crystal's structure and ground state.", "The ground state's two gaps alone don't show whether spin–orbit coupling has inverted the bands.", "Without spin–orbit coupling, the gap in r²SCAN+rVV10 of a compound of Pb, Bi or Po can be far wider than the real one, as it is in PbTe and Bi₂Te₃.", "With spin–orbit coupling a gap in r²SCAN+rVV10 is usually too narrow, unless the bands are inverted, so it needn't be nearer the real one than the gap without."], "caution": "Some of these results are doubtful; see the notes after them.", "structure": {"cell": {"a": 4.393, "c": 31.47}, "sites": [["Bi", "6c", 0, 0, 0.3982], ["Te", "3a", 0, 0, 0], ["Te", "6c", 0, 0, 0.2141]], "relaxed_in": "r²SCAN+rVV10", "starting_structure": "a measured one from the Crystallography Open Database"}, "values": {"net_doping_per_cm3": [1e+18, 1e+19, 1e+20, 1e+21], "seebeck_coefficient_microvolt_per_K": {"300 K": [-75, -183, -47, null], "600 K": [0, -71, -86, null], "900 K": [4, -20, -102, null]}, "seebeck_coefficient_with_scattering_by_density_of_states_microvolt_per_K": {"300 K": [-132, -136, -35, null], "600 K": [-107, -127, -62, null], "900 K": [-103, -107, -75, null]}, "seebeck_coefficient_by_axis_microvolt_per_K": {"a": {"300 K": [-101, -186, -45, null], "600 K": [-24, -88, -84, null], "900 K": [-18, -39, -101, null]}, "c": {"300 K": [216, -109, -86, null], "600 K": [229, 163, -126, null], "900 K": [198, 173, -105, null]}}, "conductivity_over_relaxation_time_1e18_per_ohm_m_s": {"300 K": [0.45, 1.6, 13, null], "600 K": [2.9, 3.1, 12, null], "900 K": [6.5, 6.6, 12, null]}, "conductivity_over_relaxation_time_by_axis_1e18_per_ohm_m_s": {"a": {"300 K": [0.62, 2.3, 18, null], "600 K": [3.9, 4.4, 17, null], "900 K": [8.7, 9.0, 17, null]}, "c": {"300 K": [0.11, 0.17, 1.5, null], "600 K": [0.81, 0.66, 1.6, null], "900 K": [2.0, 1.8, 2.1, null]}}, "undoped_seebeck_coefficient_microvolt_per_K": {"300 K": 33, "600 K": 9, "900 K": 7}, "undoped_seebeck_coefficient_with_scattering_by_density_of_states_microvolt_per_K": {"300 K": -74, "600 K": -104, "900 K": -103}, "undoped_seebeck_coefficient_by_axis_microvolt_per_K": {"a": {"300 K": 4, "600 K": -15, "900 K": -15}, "c": {"300 K": 284, "600 K": 234, "900 K": 201}}, "undoped_conductivity_over_relaxation_time_1e18_per_ohm_m_s": {"300 K": 0.43, "600 K": 2.8, "900 K": 6.5}, "undoped_conductivity_over_relaxation_time_by_axis_1e18_per_ohm_m_s": {"a": {"300 K": 0.57, "600 K": 3.9, "900 K": 8.7}, "c": {"300 K": 0.14, "600 K": 0.83, "900 K": 2.0}}, "undoped_carriers_of_each_sign_per_cm3": {"300 K": 1.3e+18, "600 K": 1.1e+19, "900 K": 3.1e+19}, "fermi_level_above_the_conduction_band_bottom_eV": {"300 K": [-0.03, 0.03, 0.17, null], "600 K": [-0.02, 0.01, 0.17, null], "900 K": [0.01, 0.02, 0.15, null]}, "conductivity_mass_in_electron_masses": {"300 K": [0.17, 0.18, 0.22, null], "600 K": [0.2, 0.2, 0.24, null], "900 K": [0.23, 0.23, 0.26, null]}, "seebeck_mass_in_electron_masses": {"300 K": [0.41, 0.42, 0.34, null], "600 K": [0.39, 0.39, 0.34, null], "900 K": [0.37, 0.37, 0.35, null]}, "highest_power_factor_over_relaxation_time_1e10_W_per_m_K2_s": {"300 K": 6.2, "600 K": 10, "900 K": 25}, "doping_at_that_power_factor_per_cm3": {"300 K": 2e+19, "600 K": 5e+20, "900 K": 6e+20}, "seebeck_coefficient_at_that_power_factor_microvolt_per_K": {"300 K": -138, "600 K": -51, "900 K": -78}, "with_a_coefficient_of_at_least_100_microvolt_per_K": {"highest_power_factor_over_relaxation_time_1e10_W_per_m_K2_s": {"600 K": 10, "900 K": 13}, "doping_at_that_power_factor_per_cm3": {"600 K": 6e+19, "900 K": 1e+20}, "seebeck_coefficient_at_that_power_factor_microvolt_per_K": {"600 K": -113, "900 K": -100}}, "gap_of_these_bands_eV": 0.09}, "ground_state": {"method": "r²SCAN+rVV10", "program": "dft", "energy_above_hull_meV_per_atom": 0, "magnetic_order": "none"}, "notes_on_the_results": {"notes": ["The bands are r²SCAN's, corrected by a fit to HSE06's own levels at 46 k-points. Near the edges the fit misses a point that is left out of it by about 3 meV, on average.", "The bands have a gap of 0.09 eV, against a gap of 0.07 eV in r²SCAN with spin–orbit coupling. A narrow gap or an overlap can change much with the method, and these results with it. HSE06 was made self-consistent on a thin k-mesh, which can widen a narrow gap by about 0.05 eV.", "Within 0.3 eV of their bottom, the conduction bands have minima at a point near k = (0, 0, 0.72) (2 valleys). Here k is in the reciprocal axes of the conventional cell. Valleys with a barrier of under 15 meV between them count as one. Where two bands cross, the interpolation can make the crossing look like a valley.", "The sums count the calculated bands' states within 1.2 eV of the band edges, with BoltzTraP2's limit on the Fermi function's argument (fd._FD_XMAX) set to 60. For the second set, our script finds the mean squared velocity at each energy in bins of 0.005 meV, on up to eight randomly shifted k-meshes.", "BoltzTraP2 interpolated the bands from 2,170 k-points that symmetry leaves distinct, and misses further points near the edges by about 1 meV. The crystal's lattice planes lie up to 10.5 Å apart, so each k-point near a band edge was put on a line of 16 across the zone, at right angles to those planes. As a check, the sums were repeated with lines of half as many, and with a Fourier series that is smoother from one line to the next, and on a coarser mesh of the interpolated bands, each time with other random shifts. That changes the given tables of Seebeck coefficients and conductivities by 4% or less, with a coefficient's size taken as at least 86 μV/K and at most 500.", "The undoped crystal's own electrons and holes change the coefficient by 10 μV/K or more up to 10¹⁹ per cm³ at 300 K, up to 10¹⁹ at 600 K and up to 10²⁰ at 900 K, and the second set's often at heavier doping and lower temperature too. Those values, of which some even have their sign reversed, hang on the gap, and on giving electrons and holes the same relaxation time.", "The undoped values hang on the gap, and the coefficient above all on the assumption that electrons and holes have the same relaxation time. At 300, 600 and 900 K the two sets disagree even in its sign, so the bands alone don't settle it.", "A null Seebeck coefficient at one doping is where the Fermi level would lie over 0.5 eV beyond the gap, which wasn't calculated.", "The highest power factor is sought among the dopings of 10¹⁷ to 10²¹ per cm³ that give the coefficient the carriers' own sign, and leave the Fermi level within 0.5 eV of the gap. At 600 and 900 K it is still rising at one of those limits. At 600 and 900 K its coefficient is under 100 μV/K in size, so the carriers' own conduction of heat would leave a poor thermoelectric.", "The remaining notes are on the crystal's structure and ground state.", "Learned potentials relaxed some other structures of this formula and put them higher, and DFT didn't calculate them, so one may still be lower."]}, "run_times": {"this_property": ["r²SCAN single point, 2 runs (5 atoms): 3 s (64 k-points) and 7 s (338 k-points) on 4 vCPUs (Intel Xeon).", "r²SCAN single point with band energies, 2 runs (5 atoms, 144 k-points): 5 s (bands at 23 k-points) and 9 s (bands at 94 k-points) on 4 vCPUs (Intel Xeon).", "r²SCAN+SOC single point with band energies, 17 runs (5 atoms, 121 k-points): from 13 s (bands at 28 k-points) to 2.4 min (bands at 156 k-points) on 16 vCPUs, summing to 24 min.", "r²SCAN+SOC single point with band energies (5 atoms, 121 k-points, bands at 8 k-points): 56 s on 4 vCPUs (Intel Xeon).", "Gaussian-process model of a hybrid's correction to the bands, 3 runs: 1 s each on 4 vCPUs (AMD EPYC), summing to 3 s.", "HSE06+SOC single point with band energies, 2 runs (5 atoms, 32 k-points, light settings): 7.0 min (bands at 21 k-points) and 13 min (bands at 17 k-points) on 16 vCPUs (AMD EPYC).", "BoltzTraP2, band interpolation and Boltzmann transport, 4 runs (5 atoms, 6 bands): from 76 s to 2.7 min (both of those: 2,170 irreducible k-points) on 4 vCPUs (AMD EPYC), summing to 7.9 min.", "BoltzTraP2, band interpolation and search for valleys (5 atoms, 6 bands, 455 irreducible k-points): 28 s on 4 vCPUs (AMD EPYC).", "Together these used 13 vCPU-hours."]}}